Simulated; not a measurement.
{"formula": "BeGeP2", "space_group": "I-42d", "property": "point defect", "of": {"defect": "Al on Be's site"}, "method": {"name": "r²SCAN supercell at one k-point, searched from several starting structures in PBEsol, corrected for its size, and set against HSE06's band edges", "program": "VASP 6.6.1, with our DFT code for the band edges and the permittivity, and pydefect 0.10.1 for the correction", "known_error": "Twenty donors' levels were 0.15 eV from measured ones on average, but the seven deeper than 0.1 eV were 0.4 off and the worst 1.4; formation energies were 0.5 eV off for Schottky and Frenkel pairs, nearly all in halides, and a like calculation of neutral oxygen vacancies was 0.8 eV off."}, "notes": ["Charges from +1 to −1 were calculated, in a supercell of 48 atoms whose images lie 9.7 Å apart. There, at one mean-value k-point, away from Γ, VASP relaxed seven defect structures with PBEsol, and then, with r²SCAN, the best at each charge that the defect held. A relaxation stops, often at its first step in the second functional, once it is predicted to gain under 4 meV more in the first or 8 meV in the second, and that gain is counted. One that runs out of steps may have up to 50 meV left. The size correction (after Kumagai and Oba) uses a static permittivity of 10.6 to 10.9 by axis.", "Only the nearest neighbours are listed, so longer bonds may be left out.", "The remaining notes are on the crystal's structure and ground state.", "The gap in r²SCAN is typically 20 to 30% too narrow, by our tests."], "caution": "Some of these results are doubtful; see the notes after them.", "values": {"host_band_gap_eV": 1.62, "stable_charges": [1, 0], "further_charges_may_be_stable": true, "transition_levels": [{"charges": "+1/0", "above_valence_band_eV": 1.57, "below_conduction_band_eV": 0.05, "kind": "shallow donor"}], "formation_energy_with_fermi_level_at_valence_band_top_eV": {"+1": -0.55, "0": 1.02}, "formation_energy_with_fermi_level_in_mid_gap_eV": 0.26, "growth_for_these_energies": {"favours_the_defect": "most", "chemical_potentials_from_elements_at_0_K_eV": {"Al": -1.44, "Be": -1.27}, "in_equilibrium_with": ["solid AlP from the Materials Project", "solid GeP from the Materials Project"]}}, "structure": {"cell": {"a": 5.185, "c": 10.399}, "sites": [["Be", "4a", 0, 0, 0], ["Ge", "4b", 0, 0, 0.5], ["P", "8d", 0.2245, 0.25, 0.125]], "relaxed_in": "r²SCAN", "starting_structure": "a calculated one from the Materials Project"}, "ground_state": {"method": "r²SCAN", "program": "our DFT code", "energy_above_hull_meV_per_atom": 0, "magnetic_order": "none"}, "notes_on_the_results": {"notes": ["Aligned by the mean electrostatic potential, HSE06's valence-band top lies 0.29 eV below r²SCAN's, and its conduction-band bottom 0.17 eV above r²SCAN's, whose gap is 1.16 eV with the supercell's settings. Unless it is said below, a deep level stays put while those edges move, so its depth changes by that edge's shift.", "The level (+1/0) is shallow: no deeper state of its electron was found by a search that began in PBEsol, and a hydrogen-like model with a calculated band mass of 0.4 free-electron masses binds it by roughly 0.047 eV.", "At a charge of +1, it has 4 P at 2.32 Å, where Be had 4 P at 2.17 Å.", "At a charge of −1 the extra electrons spread widely from each of the search's usual starting structures that settled in PBEsol, whose conduction band lies too low. So three distorted starting structures were relaxed again at a k-point where that band lies 0.48 eV higher. None gave a settled structure with those electrons localised in the gap. A DX centre isn't ruled out.", "With the Fermi level less than 0.55 eV above the valence-band top its energy is below zero, so it would form until it had pushed the Fermi level back."]}, "run_times": {"this_property": ["Our DFT code, r²SCAN single point (8 atoms, 75 k-points): 6 s on 4 vCPUs (AMD EPYC).", "Our DFT code, HSE06 single point with band energies (8 atoms, 147 k-points, bands at 1 k-point): 7.2 min on 16 vCPUs (AMD EPYC).", "Our DFT code, r²SCAN single point with band energies (8 atoms, 147 k-points, bands at 4 k-points): 7 s on 4 vCPUs (AMD EPYC).", "Our DFT code, r²SCAN DFPT Γ-point phonons, permittivity and Born charges with their ground state (8 atoms, 147 k-points, further k-points of its own for the field's response): 70 s on 4 vCPUs (Intel Xeon Platinum 8488C).", "pydefect, finite-size charge corrections, 6 runs: 2 to 3 s each on 4 vCPUs (AMD EPYC), summing to 15 s.", "Its runs, timed or not, include those on the perfect crystal, and any on an element, but not those behind its hull of competing phases."]}}